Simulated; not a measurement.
{"formula": "C8H20F6N4O6PRh2", "space_group": "P-1", "property": "band gap", "method": {"name": "HSE06, without phonons or spin–orbit coupling", "program": "dft"}, "notes": ["The least direct gap is taken within one spin.", "In our tests on eight semiconductors of Ru or Ir, HSE06's gaps were 0.3 eV wider than measured on average, and r²SCAN's were the nearer in six.", "An atomic sphere holds only a third to three quarters of a 4d or 5d ion's spin.", "Coordinates of k are in the reciprocal axes of the conventional cell.", "The remaining notes are on the crystal's structure and ground state.", "r²SCAN+rVV10 can choose the wrong magnetic order, or give one to a crystal that really has none."], "caution": "The crystal's structure or ground state is in some doubt; see the notes after the results.", "structure": {"cell": {"a": 6.549, "b": 7.623, "c": 9.476, "alpha": 91.48, "beta": 92.31, "gamma": 110.44}, "sites": [["N", "2i", 0.1103, 0.6566, 0.7092], ["N", "2i", 0.3119, 0.5843, 0.3856], ["H", "2i", 0.1077, 0.7497, 0.7868], ["H", "2i", 0.1958, 0.045, 0.4169], ["H", "2i", 0.2108, 0.165, 0.2872], ["H", "2i", 0.2463, 0.4722, 0.9502], ["H", "2i", 0.3792, 0.7172, 0.9328], ["H", "2i", 0.3729, 0.153, 0.7176], ["H", "2i", 0.4478, 0.5623, 0.3526], ["H", "2i", 0.4261, 0.9266, 0.2048], ["H", "2i", 0.4394, 0.97, 0.6329], ["H", "2i", 0.5009, 0.5552, 0.8732], ["Rh", "2i", 0.0749, 0.3824, 0.4672], ["C", "2i", 0.231, 0.5563, 0.7413], ["C", "2i", 0.3189, 0.7573, 0.3793], ["C", "2i", 0.3477, 0.5792, 0.883], ["C", "2i", 0.4957, 0.8984, 0.3049], ["P", "1a", 0, 0, 0], ["O", "2i", 0.1715, 0.8111, 0.4334], ["O", "2i", 0.2331, 0.1757, 0.3891], ["O", "2i", 0.2506, 0.4312, 0.6551], ["F", "2i", 0.015, 0.1214, 0.8622], ["F", "2i", 0.1428, 0.1894, 0.0936], ["F", "2i", 0.2218, 0.9662, 0.9616]], "relaxed_in": "r²SCAN+rVV10", "starting_structure": "a measured one from the Crystallography Open Database"}, "values": {"band_gap_eV": 1.67, "gap_type": "between opposite spins", "valence_top_at": "zone-boundary point k = (0, 0, 0.5)", "conduction_bottom_at": "zone-boundary point k = (0.5, 0, 0)", "least_direct_gap_eV": 1.86, "least_direct_gap_at": "zone-boundary point k = (0, 0.5, 0)", "sizes_of_the_largest_moments_within_atomic_spheres_μB": {"Rh": 0.29}}, "ground_state": {"method": "r²SCAN+rVV10", "program": "dft", "energy_above_hull_meV_per_atom": 139, "band_gap_eV": 0.67, "magnetic_order": "ferromagnetic", "kind_of_order_is_decided_in_this_method": false}, "notes_on_the_results": {"notes": ["The valence top is in the majority spin, and the conduction bottom in the other.", "The remaining notes are on the crystal's structure and ground state.", "The magnetic order is undecided, since the lowest states are too close to rank with confidence."]}, "run_times": {"this_property": ["HSE06 single point with band energies (47 atoms, 18 k-points, bands at 8 k-points, spin-polarised): 50 s on 16 vCPUs (AMD EPYC)."]}}